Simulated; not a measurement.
{"formula": "AgAlTeS", "space_group": "I2_12_12_1", "property": "spin–orbit splittings at the band edges", "method": {"name": "r²SCAN with spin–orbit coupling", "program": "dft", "known_error": "In our tests on 11 semiconductors with no atom heavier than tellurium, r²SCAN's split-off energies were typically 5% under the measured ones (in Carrier and Wei, arXiv:cond-mat/0403409), while its gaps are usually too narrow, and its spin splittings have had only one test against measurement (Sakano et al., arXiv:1205.3005)."}, "notes": ["The bands, and so the gap, were made self-consistent with spin–orbit coupling, with no atom moved.", "Coordinates of k are in the reciprocal axes of the conventional cell.", "The remaining notes are on the crystal's structure and ground state.", "r²SCAN+rVV10 puts Cu's and Ag's filled d levels too high, so such a compound's gap is typically 0.6 to 1.1 eV too narrow, and can close."], "structure": {"cell": {"a": 5.844, "b": 6.264, "c": 11.018}, "sites": [["Ag", "4c", 0, 0.25, 0.0933], ["Al", "4c", 0, 0.25, 0.6125], ["Te", "4a", 0.2596, 0, 0.25], ["S", "4b", 0.25, 0.5547, 0]], "relaxed_in": "r²SCAN+rVV10", "starting_structure": "a calculated one from the Open Quantum Materials Database"}, "values": {"r²SCAN_gap_without_the_coupling_eV": 1.48, "r²SCAN_gap_with_the_coupling_eV": 1.46, "valence_top_at": "zone-boundary point k = (0, 0, 1)", "conduction_bottom_at": "Γ", "valence_spin_splitting_meV": 0, "valence_spin_splitting_coefficient_α_eV_Å": 0.18, "conduction_spin_splitting_meV": 0, "conduction_spin_splitting_coefficient_α_eV_Å": "under 0.05"}, "ground_state": {"method": "r²SCAN+rVV10", "program": "dft", "energy_above_hull_meV_per_atom": 66, "magnetic_order": "none"}, "notes_on_the_results": {"notes": ["Without the coupling, neither edge is a threefold level that lies clear of the other bands, so no split-off energy is given.", "Spins at the valence edge: the band's two branches lie within 1 meV of each other. Near the zone-boundary point k = (0, 0, 1) they part by 2αk, with a linear coefficient α of 0.18 eV Å along [0 0 1], 0.13 along [1 0 0], and 0.05 at right angles to both. The spins point towards the point or away from it, in a radial pattern, one way where k lies along [1 0 0] and the other way where it lies across that. Their component along any one axis makes up at most 65% of their squared length, with each direction of k weighted by its splitting squared. By the same measure, Rashba's pattern makes up 0%.", "Spins at the conduction edge: the band's two branches lie within 1 meV of each other. Near Γ they have no splitting that is linear in k, or one with a coefficient under 0.05 eV Å."]}, "run_times": {"this_property": ["r²SCAN single point, 2 runs (8 atoms): 8 s (48 k-points) and 12 s (200 k-points) on 4 vCPUs (AMD EPYC).", "r²SCAN single point with band energies, 3 runs (8 atoms, 48 k-points): from 8 s (bands at 15 k-points) to 18 s (bands at 76 k-points) on 4 vCPUs (AMD EPYC), summing to 35 s.", "r²SCAN+SOC single point with band energies (8 atoms, 48 k-points, with a search for the band edges over many further k-points): 20 s on 16 vCPUs (AMD EPYC).", "Together these used 9.0 vCPU-minutes."]}}